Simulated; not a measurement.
{"formula": "Zr3NiCu2", "space_group": "Cmmm", "property": "magnetic ground state among collinear orders", "method": {"name": "r²SCAN", "program": "dft", "known_error": "On metals of V to Ni other than oxides and halides in our tests, it told rightly whether a magnet has a net moment or is an antiferromagnet in 82 of 96, made strong magnets' net moments 14% too large on average, and gave moments to 13 of 22 that have no magnetic order. Its competing phases and elements may have used any of our builds. Put on one zero, their energies agreed within 0.13 meV per atom in nine of ten, but about one magnetic run in fifty ended in another state."}, "notes": ["The moments are spins alone, and a site's is that within a sphere whose radius is about 0.4 of its atom's shortest bond.", "A label such as Zr1 counts that element's sites, in the structure's order.", "Plain r²SCAN's moments in the antiferromagnetic metals that we tested were about right where the measured ones are large, but 1 to 2 μB too high where those are about 2 μB or less. Plain r²SCAN also gives moments, small or large, to many metals that have no magnetic order."], "caution": "Some of these results are doubtful; see the notes after them.", "structure": {"cell": {"a": 4.584, "b": 13.712, "c": 3.242}, "sites": [["Zr", "2a", 0, 0, 0], ["Zr", "4i", 0, 0.3407, 0], ["Ni", "2c", 0.5, 0, 0.5], ["Cu", "4j", 0, 0.1779, 0.5]], "relaxed_in": "r²SCAN", "starting_structure": "a calculated one from the Alexandria database"}, "values": {"magnetic_order": "antiferromagnetic", "kind_of_order_is_decided_in_this_method": true, "net_moment_μB_per_formula_unit": 0.0, "site_moments_μB": {"Zr1": [0.41, -0.41], "Zr2": [0.18, -0.18], "Ni": [0.39, -0.39]}, "list_of_orders": [{"order": "the ground state's order (spins opposed in none of the Ni–Ni pairs at 3.23 Å and all of the Zr2–Zr2 pairs at 3.38 Å)", "energy_meV_per_magnetic_atom": -5.1}, {"order": "parallel spins", "energy_meV_per_magnetic_atom": 0}, {"order": "spins opposed in all of the Ni–Ni pairs at 3.23 Å (no moment on Zr and 0.2 μB on Ni)", "energy_meV_per_magnetic_atom": 16.0}]}, "ground_state": {"method": "r²SCAN", "program": "dft", "energy_above_hull_meV_per_atom": 83}, "notes_on_the_results": {"notes": ["By their coarse meshes of k-points, the list's energies can be several meV off.", "Spins are parallel out to 6.48 Å, and opposed in all of the Ni–Zr1 pairs at 7.04 Å and in none at 7.07 Å. That leaves out the Zr atoms with smaller moments. The spins form alternating (010) layers, 6.9 Å apart. DFT often gives a metal weak moments that the real one lacks, so this one's may not be real.", "This is the lowest state found from 17 collinear starts. The list's distances and energies, per magnetic atom, are from rougher runs with fewer k-points, on the structure relaxed from parallel spins. With the two compared states relaxed and with the full k-points, this state lies 5.7 meV per magnetic atom below parallel spins. The list leaves out the state without moments, which lies at +16.8. The atoms that count as magnetic here are 1/3 of the Zr and all of the Ni."]}}